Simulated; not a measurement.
{"formula": "Y2IrSn2", "space_group": "C2/m", "property": "plasma frequency and Fermi velocity", "method": {"name": "r²SCAN", "program": "The DFT code and BoltzTraP2 26.3.1", "known_error": "In our tests on 28 metals, its plasma frequencies missed the measured ones by 13% in the median and were mostly too high, most of all in the magnets Fe and FeSn, at 1.7 and 2.6 times the measured."}, "notes": ["BoltzTraP2 interpolated the bands from 1876 irreducible k-points. The sums over the Fermi surface are at 300 K, without spin–orbit coupling. The plasma frequency is Drude's, unscreened. All electrons are taken to have one mean free path λ, which isn't calculated. Correlations that make electrons heavier are left out."], "structure": {"cell": {"a": 10.922, "b": 4.481, "c": 10.962, "beta": 115.99}, "sites": [["Y", "4i", 0.0009, 0, 0.1704], ["Y", "4i", 0.1875, 0, 0.6291], ["Ir", "4i", 0.2765, 0, 0.1741], ["Sn", "4i", 0.3436, 0, 0.9523], ["Sn", "4i", 0.4712, 0, 0.6167]], "relaxed_in": "r²SCAN", "starting_structure": "a calculated one from the Open Quantum Materials Database"}, "values": {"plasma_frequency_eV": 2.83, "rms_fermi_velocity_1e5_m_per_s": 4.1, "resistivity_times_mean_free_path_1e-16_ohm_m2": 27.3, "lowest_plasma_frequency_eV": 2.27, "highest_plasma_frequency_eV": 3.47, "resistivity_times_mean_free_path_along_best_axis_1e-16_ohm_m2": 20.0, "resistivity_times_mean_free_path_along_worst_axis_1e-16_ohm_m2": 40.0}, "ground_state": {"method": "r²SCAN", "program": "dft", "energy_above_hull_meV_per_atom": 0, "magnetic_order": "none"}, "notes_on_the_results": {"notes": ["The plasma frequency is 3.47 eV along b, 2.62 at 5° from a and 2.27 at 5° from the normal to the ab plane, with a root mean square of 2.83. On their own k-mesh, these sums have 0.44 states per eV and atom at the Fermi level.", "The resistivity times λ is 20.0 × 10⁻¹⁶ Ω m² along b, 28.7 at 2° from a and 40.0 at 2° from the normal to the ab plane, with a harmonic mean of 27.3."]}, "run_times": {"this_property": ["r²SCAN single point with band energies, 8 runs (10 atoms, 240 k-points): from 14 s (bands at 112 k-points) to 34 s (bands at 938 k-points) on 16 vCPUs (AMD EPYC), summing to 3.4 min.", "BoltzTraP2, band interpolation and Boltzmann transport, 4 runs (10 atoms, 7 bands): from 3 s (112 irreducible k-points) to 19 s (1,876 irreducible k-points) on 4 vCPUs (AMD EPYC), summing to 31 s.", "Together these used 56 vCPU-minutes."]}}